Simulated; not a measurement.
{"formula": "Cs2KMnF6", "space_group": "I4/mmm", "property": "infrared spectrum", "method": {"name": "r²SCAN+U (U = 1.7 eV on Mn), from the harmonic vibrations at Γ and the Born charges, with those charges from Berry phases, and with the electronic permittivity in HSE06", "program": "dft", "known_error": "In our tests of r²SCAN on 200 measured infrared and Raman lines of 41 crystals, half of the frequencies were within 1.6% and nine in ten within 7%, soft ones worst, but no intensity was compared with a measurement; none of those tests was on a magnet."}, "notes": ["In our tests HSE06's electronic permittivity was 5% below the measured one in MnO, and 7 to 25% below PBEsol+U's in four oxides.", "By symmetry, the optical modes are 2A1g + 2B1g + B2g + 3Eg, seen in Raman spectra alone; 4A2u + 5Eu, seen in infrared spectra alone; and A2g + B1u, seen in neither.", "Only a few kinds of bond are examined in naming a mode's motion, so it may also stretch others.", "The lines are at their harmonic, transverse frequencies. Stability away from Γ wasn't calculated. Intensities are areas, averaged over directions and for a mole of the formula as it's written. A relative one has the largest as 100, and is null where symmetry forbids the line. Brackets give the direction of the field that is absorbed. Only the main shares of the kinetic energy are given.", "The remaining notes are on the crystal's structure and ground state.", "In our tests on five chlorides and bromides, the gap in r²SCAN with a U was up to 1.5 eV too narrow. We have tested no fluoride, whose gap may be several eV too narrow.", "r²SCAN+U can choose the wrong magnetic order, or give one to a crystal that really has none."], "caution": "The crystal's structure or ground state is in some doubt; see the notes after the results.", "structure": {"cell": {"a": 6.293, "c": 9.332}, "sites": [["Cs", "4d", 0, 0.5, 0.25], ["K", "2a", 0, 0, 0], ["Mn", "2b", 0, 0, 0.5], ["F", "4e", 0, 0, 0.2743], ["F", "8h", 0.2893, 0.2893, 0]], "relaxed_in": "r²SCAN+U (U = 1.7 eV on Mn)", "starting_structure": "a calculated one from the Materials Project"}, "values": {"infrared_active_lines": 9, "strongest_line_cm-1": 544, "its_intensity_km_per_mol": 926, "total_intensity_km_per_mol": 1994, "highest_polar_longitudinal_frequency_cm-1": 597, "lines": [{"frequency_cm-1": 63, "symmetry": "B1g", "relative_intensity": null, "raman_active": true, "kinetic_energy": "Cs 100%"}, {"frequency_cm-1": 64, "symmetry": "A2g", "relative_intensity": null, "raman_active": false, "kinetic_energy": "F 100%", "motion": "turns MnF₆ groups"}, {"frequency_cm-1": 67, "symmetry": "Eg", "relative_intensity": null, "raman_active": true, "kinetic_energy": "Cs 99%"}, {"frequency_cm-1": 77, "symmetry": "Eg", "relative_intensity": null, "raman_active": true, "kinetic_energy": "F 99%", "motion": "turns MnF₆ groups"}, {"frequency_cm-1": 83, "symmetry": "Eu (⊥ c)", "relative_intensity": 14, "raman_active": false, "kinetic_energy": "Cs 44%, F 32%"}, {"frequency_cm-1": 86, "symmetry": "A2u (∥ c)", "relative_intensity": 7, "raman_active": false, "kinetic_energy": "Cs 44%, F 33%"}, {"frequency_cm-1": 149, "symmetry": "Eu (⊥ c)", "relative_intensity": 22, "raman_active": false, "kinetic_energy": "F 80%, K 19%", "motion": "bends MnF₆ groups"}, {"frequency_cm-1": 165, "symmetry": "A2u (∥ c)", "relative_intensity": 10, "raman_active": false, "kinetic_energy": "K 78%, F 20%"}, {"frequency_cm-1": 169, "symmetry": "Eu (⊥ c)", "relative_intensity": 10, "raman_active": false, "kinetic_energy": "K 58%, F 38%"}, {"frequency_cm-1": 171, "symmetry": "B1u", "relative_intensity": null, "raman_active": false, "kinetic_energy": "F 100%", "motion": "bends MnF₆ groups"}, {"frequency_cm-1": 210, "symmetry": "Eg", "relative_intensity": null, "raman_active": true, "kinetic_energy": "F 100%", "motion": "bends MnF₆ groups"}, {"frequency_cm-1": 264, "symmetry": "B1g", "relative_intensity": null, "raman_active": true, "kinetic_energy": "F 100%", "motion": "bends MnF₆ groups"}, {"frequency_cm-1": 271, "symmetry": "B2g", "relative_intensity": null, "raman_active": true, "kinetic_energy": "F 100%", "motion": "stretches Mn–F antisymmetrically"}, {"frequency_cm-1": 277, "symmetry": "Eu (⊥ c)", "relative_intensity": 4, "raman_active": false, "kinetic_energy": "F 68%, Mn 27%", "motion": "bends MnF₆ groups"}, {"frequency_cm-1": 279, "symmetry": "A2u (∥ c)", "relative_intensity": 11, "raman_active": false, "kinetic_energy": "F 50%, Mn 47%", "motion": "bends MnF₆ groups"}, {"frequency_cm-1": 316, "symmetry": "A1g", "relative_intensity": null, "raman_active": true, "kinetic_energy": "F 100%", "motion": "stretches Mn–F antisymmetrically"}, {"frequency_cm-1": 334, "symmetry": "A2u (∥ c)", "relative_intensity": 38, "raman_active": false, "kinetic_energy": "F 73%, Mn 25%", "motion": "stretches Mn–F antisymmetrically"}, {"frequency_cm-1": 532, "symmetry": "A1g", "relative_intensity": null, "raman_active": true, "kinetic_energy": "F 100%", "motion": "stretches Mn–F symmetrically"}, {"frequency_cm-1": 544, "symmetry": "Eu (⊥ c)", "relative_intensity": 100, "raman_active": false, "kinetic_energy": "F 57%, Mn 43%", "motion": "stretches Mn–F antisymmetrically"}]}, "ground_state": {"method": "r²SCAN+U", "program": "dft", "energy_above_hull_meV_per_atom": 0, "magnetic_order": "ferromagnetic", "kind_of_order_is_decided_in_this_method": false}, "notes_on_the_results": {"notes": ["The Born charges, as means over directions and each element's atoms, are 1.33 for Cs, 1.30 for K, 2.92 for Mn and −1.15 for F. A line's dipole needn't follow from the mean Born charges, since their principal values run from −1.68 to −0.78 for F.", "The remaining notes are on the crystal's structure and ground state.", "The magnetic order is undecided, since the lowest states are too close to rank with confidence."]}, "run_times": {"this_property": ["r²SCAN+U finite-difference Γ-point phonons with their ground state (10 atoms, 75 k-points, spin-polarised): 51 s on 16 vCPUs (Intel Xeon).", "r²SCAN+U single point with Berry-phase polarisation, 12 runs (10 atoms, 5×5×5 k-mesh, spin-polarised): 14 to 34 s each on 4 vCPUs (Intel Xeon), summing to 5.2 min.", "r²SCAN+U single point with Berry-phase polarisation (10 atoms, 5×5×5 k-mesh, spin-polarised): 15 s on 16 vCPUs (Intel Xeon).", "HSE06 single point (10 atoms, 3×3×3 k-mesh, spin-polarised): 45 s on 16 vCPUs (AMD EPYC).", "HSE06 DFPT permittivity and Born charges with their ground state (10 atoms, 3×3×3 k-mesh, further k-points of its own for the field's response, spin-polarised): 2.8 min on 16 vCPUs (Intel Xeon).", "Together these used 94 vCPU-minutes."]}}